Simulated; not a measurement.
{"step": "Co(Me-amd)* + H* → Co* + HMe-amd*", "abbreviations": {"HMe-amd": "N,N'-dimethylacetamidine, C4H10N2", "Me-amd": "N,N'-dimethylacetamidinate, C4H9N2"}, "face": "CoAl(110)", "about": "Part of a network of reactions for the thermal atomic layer deposition of CoAl on itself. The slab was cut from the crystal at rev-vdW-DF2's lattice (a = 2.839 Å), and is 6.2 Å thick, with its lowest 50% of atoms held and Al and Co outermost. It's the face that NiAl and RhAl have lowest in rev-vdW-DF2, and its surface energy is 5% above that of CoAl's own lowest, (210), at the middle of the film's range of chemical potentials. In rev-vdW-DF2's tests of this slab with Cl, CO and an adatom, a finer k-mesh than the energies' moved an energy of adsorption by up to 0.02 eV (0.8%), a wider cell (where the site was the same) by 0.006 eV (0.3%), and more held layers by 0.04 eV (1.9%), where the percentages are of those energies' mean size. The clean slab has no moment in rev-vdW-DF2, but r²SCAN+rVV10 has a magnetic state that is 41 meV an atom lower, which isn't used.", "method": "Plane-wave PAW DFT in our DFT code. rev-vdW-DF2 made the structures and vibrations, from starts that learned potentials proposed, and r²SCAN+rVV10, optB88-vdW and RPBE are single points on those structures. optB88-vdW is close kin to rev-vdW-DF2, so their agreement shows little, and RPBE has no dispersion, so it binds large fragments too weakly. A star marks what is adsorbed. Each fragment is alone in its cell on a clean face, where a film that grows is crowded and rough. Energies are electronic, with no zero-point energy unless they say so. The slab is Al32Co32, with its lowest 32 atoms held, in a cell of 0.91 nm² by 25 Å, with a dipole correction. Its k-mesh is 2×2 shifted for structures and 3×3 shifted for energies, which are extrapolated from a Gaussian smearing of 0.2 eV. Each energy had a search for lower electronic states. rev-vdW-DF2's also tested for a magnet, and the other methods have spin only where it found one. Wavenumbers are with the slab held still, so by the reduced mass the stretch of a bond to one of its atoms is too low, by up to about half where that atom is much the lighter. Reactants and products are each at their lowest found, and apart, from runs that aren't among those timed here. Atoms count as bonded within 1.22 times the sum of their covalent radii plus 0.1 Å, and hollows of different stacking aren't told apart.", "search": "The learned potential PET-MAD began 32 scans, and refined the lowest, which it also tried at 24 other places. Another learned potential climbed from 32 copies of the lowest tops. DFT tried 4 of the lowest paths, and a lower one may exist. Moves between sites and conformers are taken to be faster than the step. One calculator jumped between all these structures, which is the likely cause of any warning on its trajectory's energy.", "known_errors": ["Against 15 barriers of small molecules on Ru, Rh, Ir and NiAl, derived from measurements (three are those of functionals that match molecular beams, one of them RPBE), the mean absolute error was 0.41 eV (46% of the mean size) in rev-vdW-DF2, 0.50 (55%) in r²SCAN+rVV10, 0.35 (39%) in optB88-vdW and 0.16 (18%) in RPBE. On average rev-vdW-DF2 put the 7 from the gas 0.56 eV (77%) too low, the 5 splittings on the surface 0.29 eV (31%) too low and the 3 recombinations 0.28 eV (22%) too high. In rev-vdW-DF2, 29 differences between them of over 0.2 eV (0.87 on average) were 58% off, and 86% had the right sign. So rev-vdW-DF2 missed our pass mark (0.2 eV and 25%, with differences under 50% off and 85% right in sign). RPBE met it. Trends between faces are barely tested. No measured case had a halogen, a precursor or a large ligand, or was on Mo or a silicide.", "In all 26 whole reactions that were checked against tabulated enthalpies (of metal halides, carbonyls and RuO₄), all four methods put the way from the gaseous precursor to the film too far uphill, by a mean 1.6 to 1.9 eV a molecule (47% to 57% of the mean size). Their spread doesn't show this error, and how it's shared among the steps is unknown.", "A random 162 steps were searched again on PET-MAD alone, about three times as hard and from another seed. In rev-vdW-DF2 its top was over 0.1 eV lower (about 14% of a typical barrier) in 24, and that much higher in 11. Only 10 of the lower ones were converged saddles that lead to the products, and those were at most 0.5 eV lower.", "As a test of the program alone, VASP made r²SCAN+rVV10 single points on the same structures for 1099 steps of smaller fragments without spin. Its barriers differed from our DFT code's by a mean 0.004 eV (0.6% of their mean size), and by at most 0.03."], "outcome": "The top is a saddle that was converged on DFT's forces, with a negative curvature along its mode. DFT relaxations from its two sides gave the structures before and after it. Those could stop at 0.05 eV/Å, so either may be a shelf and no true minimum.", "top_above_the_reactants_eV": {"rev-vdW-DF2": 1.4, "optB88-vdW": 1.41, "RPBE": 1.3}, "reaction_energy_eV": {"rev-vdW-DF2": 0.34, "optB88-vdW": 0.39, "RPBE": 0.42, "signs": "agree"}, "rates": {"about": "By transition-state theory, at kT/h over the highest in free energy of the top and the two sides, with no tunnelling, diffusion or count of equivalent paths. Where two fragments meet, a constant is per site, and is to be multiplied by both coverages. The adsorbate's atoms vibrate harmonically on a rigid slab, with imaginary modes and those under 50 cm⁻¹ raised to that, which understates the entropy of what is loosely bound.", "°C": [200, 300, 400], "forward": {"rev-vdW-DF2_zero_point_change_to_the_top_eV": -0.04, "rev-vdW-DF2_prefactor_over_the_top_at_300_°C_per_s": "2.4e+13", "log10_rate_constant_per_s": {"rev-vdW-DF2": [-1.2, 1.4, 3.2], "r²SCAN+rVV10": [-5.0, -1.7, 0.6], "optB88-vdW": [-1.3, 1.3, 3.1], "RPBE": [-0.1, 2.3, 4.0], "range": [4.9, 4.0, 3.4], "range_without_RPBE": [3.8, 3.1, 2.6]}}, "backward": {"rev-vdW-DF2_zero_point_change_to_the_top_eV": -0.24, "rev-vdW-DF2_prefactor_over_the_top_at_300_°C_per_s": "8.1e+13", "log10_rate_constant_per_s": {"rev-vdW-DF2": [5.1, 6.7, 7.9], "r²SCAN+rVV10": [3.2, 5.1, 6.5], "optB88-vdW": [5.4, 7.0, 8.1], "RPBE": [6.9, 8.2, 9.2], "range": [3.7, 3.1, 2.7], "range_without_RPBE": [2.2, 1.9, 1.6]}}}, "in_rev-vdW-DF2": {"apart": {"Co(Me-amd)*": "Co to 2 Al and 2 Co; N to 1 Al and 1 Co", "H*": "H to 2 Co", "Co*": "Co to 2 Al and 2 Co", "HMe-amd*": "N to 1 Al and 1 Co; C to 1 Co; N to 1 Co"}, "along_the_path": {"before": {"eV_against_the_top_on_the_structures_mesh": -1.25, "parting_Co1–N12_Å": 2.04, "forming_N12–H17_Å": 3.56, "bonded": "Co to 2 Al and 2 Co; N to 1 Co; N to 1 Al; H to 2 Co"}, "top": {"eV_against_the_top_on_the_structures_mesh": 0.0, "parting_Co1–N12_Å": 3.1, "forming_N12–H17_Å": 1.34, "bonded": "Co to 2 Al and 2 Co; N to 1 Co; N to 1 Al; H to 1 Co"}, "after": {"eV_against_the_top_on_the_structures_mesh": -0.5, "parting_Co1–N12_Å": 4.22, "forming_N12–H17_Å": 1.04, "bonded": "Co to 2 Al and 2 Co; N to 1 Co"}}, "at_the_top": {"bonds_to_the_slab_Å": {"Co1–Co(s)": [2.2, 2.23], "Co1–Al(s)": [2.44, 2.66], "N6–Co(s)": [1.98], "N12–Al(s)": [2.21], "H17–Co(s)": [1.7]}, "own_bonds_Å": {"C2–N6": 1.47, "N6–C7": 1.32, "C7–C8": 1.51, "C7–N12": 1.37, "N12–C13": 1.46, "N12–H17": 1.34}, "bader_charge_e": -0.85, "bader_charges_e": {"Co1": -0.4, "C2": 0.3, "N6": -1.11, "C7": 0.97, "C8": 0.02, "N12": -1.18, "C13": 0.32}, "work_function_eV": {"clean": 5.0, "with_it": 3.29}, "d_band_centre_of_the_bonded_atoms_when_clean_eV": -0.72, "moment_of_the_cell_μB": 4.05, "largest_move_of_a_slab_atom_Å": 0.2, "wavenumbers_cm-1": "1001i 60 85 99 109 122 144 148 181 191 198 230 236 257 347 366 442 506 552 586 768 827 895 971 1002 1021 1064 1091 1097 1122 1143 1338 1354 1361 1402 1404 1415 1417 1433 1441 1456 1507 2799 2898 2903 2940 2968 2973 2978 3011 3060", "structure_Å": "Co1 0.00 0.00 1.52; C2 -5.41 0.32 2.58; H3 -5.75 -0.49 1.91; H4 -6.27 1.00 2.74; H5 -5.13 -0.15 3.54; N6 -4.28 1.02 1.95; C7 -3.37 1.52 2.77; C8 -3.59 1.56 4.26; H9 -2.97 2.34 4.73; H10 -3.33 0.60 4.73; H11 -4.64 1.78 4.51; N12 -2.23 2.04 2.22; C13 -1.19 2.57 3.10; H14 -0.36 2.91 2.47; H15 -1.54 3.44 3.69; H16 -0.80 1.80 3.78; H17 -2.52 3.00 1.34; Al(s) -1.83 1.37 0.16; Al(s) 1.54 -1.08 -0.03; Co(s) -1.00 -1.01 -0.16; Co(s) 0.65 1.30 -0.16; Co(s) -4.30 1.25 -0.02; Co(s) -2.59 3.70 -0.21"}}, "doubts": ["Some of these results are doubtful; see the notes after them."], "notes_on_the_results": {"doubts": ["Co(Me-amd)* has a moment, but r²SCAN+rVV10 would make the whole slab a magnet. So that method ran without spin, and its energy includes rev-vdW-DF2's change with spin, of -0.36 eV.", "Co* has a moment, but r²SCAN+rVV10 would make the whole slab a magnet. So that method ran without spin, and its energy includes rev-vdW-DF2's change with spin, of -0.68 eV.", "Co* has a moment in RPBE that differs from rev-vdW-DF2's by over 2 μB, so that energy may include the slab's own magnetism.", "Co* had the program's warning on its electronic state: unconfirmed state.", "The top has a moment, but r²SCAN+rVV10 would make the whole slab a magnet. So that method ran without spin, and its energy includes rev-vdW-DF2's change with spin, of -0.65 eV.", "The top has a moment in RPBE that differs from rev-vdW-DF2's by over 2 μB, so that energy may include the slab's own magnetism.", "The top had the program's warning on its electronic state: unconfirmed state."]}, "run_times": ["a search for a fragment's poses with the learned potential PET-MAD (80 atoms): 652 s on 16 vCPUs (AMD EPYC).", "a search for a step's saddles with the learned potential PET-MAD (81 atoms): 2,442 s on 16 vCPUs (Intel Xeon).", "rev-vdW-DF2 search for a saddle and its ends in our DFT code, with the learned potential PET-MAD choosing the steps, 2 runs (81 atoms): 1,084 to 2,441 s each on 16 vCPUs (AMD EPYC, Intel Xeon).", "rev-vdW-DF2 relaxation of a slab in our DFT code (64 atoms): 17 s on 16 vCPUs (AMD EPYC).", "rev-vdW-DF2 single point on a slab in our DFT code, with a search for lower electronic states, 4 runs (64 to 81 atoms): 11 to 456 s each on 16 vCPUs (AMD EPYC).", "r²SCAN+rVV10 single point on a slab in our DFT code, with a search for lower electronic states, 2 runs (64 to 81 atoms): 66 to 113 s each on 16 vCPUs (AMD EPYC).", "optB88-vdW single point on a slab in our DFT code, with a search for lower electronic states, 2 runs (64 to 81 atoms): 23 to 651 s each on 16 vCPUs (AMD EPYC).", "RPBE single point on a slab in our DFT code, with a search for lower electronic states, 2 runs (64 to 81 atoms): 18 to 358 s each on 16 vCPUs (AMD EPYC).", "searches for saddles and their ends with a learned potential, and not DFT (81 atoms): 27 s on one shared H100.", "rev-vdW-DF2 force constants of an adsorbate by finite differences in our DFT code, 3 runs (81 atoms): 553 to 681 s each on 16 vCPUs (AMD EPYC)."]}